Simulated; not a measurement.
{"formula": "Ba2OSe", "space_group": "Pmn2_1", "property": "point defect", "of": {"defect": "O on Se's site"}, "method": {"name": "r²SCAN+rVV10 supercell at one k-point, searched from several starting structures in PBEsol, relaxed in VASP, given its energies by single points in our DFT code, corrected for its size, and set against HSE06's band edges", "program": "VASP 6.6.1 for the supercells' structures, with our DFT code for their energies, our DFT code for the band edges and the permittivity, and pydefect 0.10.1 for the correction", "known_error": "This sort of defect wasn't checked systematically, but donors' levels deeper than 0.1 eV were 0.4 eV from measured ones on average, and anion vacancies' 0.6 eV, and localised holes were up to 0.8 eV too deep; formation energies were 0.5 eV off for Schottky and Frenkel pairs, nearly all in halides, and a like calculation of neutral oxygen vacancies was 0.8 eV off. All those tests but the oxygen vacancies' had VASP's energies for the supercells, and not our DFT code's. The cells weren't relaxed again in our DFT code, which would usually change the energies only slightly. A capture's relaxation and emission peak are more sensitive to that."}, "notes": ["Charges from +2 to −2 were calculated, in a supercell of 48 atoms whose images lie 10.7 Å apart. There, at one mean-value k-point, away from Γ, VASP relaxed 19 defect structures with PBEsol, and then, with r²SCAN+rVV10, the best at each charge that the defect held. A relaxation stops, often at its first step in the second functional, once it is predicted to gain under 4 meV more in the first or 8 meV in the second, and that gain is counted. One that runs out of steps may have up to 50 meV left. The size correction (after Kumagai and Oba) uses a static permittivity of 13 to 22 by axis.", "An electron that might trap itself beside it wasn't sought. Only the nearest neighbours are listed, so longer bonds may be left out. HSE06 often makes so wide a gap too narrow, by a few tenths of an eV or, in the widest, by over 2 eV, so levels may lie further from one edge or both than is given, and one just inside the true gap may be missed. The edges' error also passes into the formation energies of charged states, and of those with a shallow or localised carrier.", "The remaining notes are on the crystal's structure and ground state.", "The gap in r²SCAN+rVV10 is typically 20 to 30% too narrow, by our tests."], "caution": "Some of these results are doubtful; see the notes after them.", "values": {"host_band_gap_eV": 2.9, "stable_charges": [1, 0], "transition_levels": [{"charges": "+1/0", "above_valence_band_eV": 0.43, "below_conduction_band_eV": 2.47, "kind": "hole localised at the defect"}], "formation_energy_with_fermi_level_at_valence_band_top_eV": {"+1": -0.04, "0": 0.39}, "formation_energy_with_fermi_level_in_mid_gap_eV": 0.39, "growth_for_these_energies": {"favours_the_defect": "most", "chemical_potentials_from_elements_at_0_K_eV": {"O": -5.66, "Se": -4.79}, "in_equilibrium_with": ["the phases into which the crystal would decompose, in its place", "solid BaO from the Materials Project", "solid BaSe from the Materials Project"]}, "unpaired_electrons": {"+1": 1, "0": 0}, "capture_of_a_carrier": {"charge_before": 1, "captures": "electron", "zero_phonon_line_eV": 2.47, "relaxation_energy_eV": 0.79, "mean_phonon_energy_meV": 18, "huang_rhys_factor": 43.3, "classical_barrier_to_nonradiative_capture_eV": 0.9, "emission_peak_if_radiative_eV": 1.68, "emission_width_at_300_K_eV": 0.48}}, "structure": {"cell": {"a": 4.107, "b": 8.483, "c": 6.553}, "sites": [["Ba", "2a", 0, 0.07, 0], ["Ba", "2a", 0, 0.6508, 0.0856], ["O", "2a", 0, 0.1251, 0.6207], ["Se", "2a", 0, 0.6479, 0.5933]], "relaxed_in": "r²SCAN+rVV10", "starting_structure": "a calculated one from the Open Quantum Materials Database"}, "ground_state": {"method": "r²SCAN+rVV10", "program": "our DFT code", "energy_above_hull_meV_per_atom": 104, "magnetic_order": "none"}, "notes_on_the_results": {"notes": ["Aligned by the mean electrostatic potential, HSE06's valence-band top lies 0.37 eV below r²SCAN+rVV10's, and its conduction-band bottom 0.29 eV above r²SCAN+rVV10's, whose gap is 2.24 eV with the supercell's settings. Unless it is said below, a deep level stays put while those edges move, so its depth changes by that edge's shift.", "The formation energies and levels are from single points in our DFT code with r²SCAN+rVV10, at the same k-point, on the structures that VASP relaxed: the perfect cell's and the defect's at charges of +2, +1 and 0, and also as the trapped hole distorts it. The elements' energies are our DFT code's too, as the chemical potentials are. The structures, the spins, the orbitals that decide which states count and the relaxation that follows a capture are VASP's. So are r²SCAN's own gap and band edges above, and the energy by which the perfect crystal traps a carrier, which therefore compares only roughly with the energies here.", "At the level (+1/0) the hole is localised on a pair of Se that were 4.01 Å apart. Its energy is taken from the orbital that it empties, in the distorted cell with that orbital filled, since r²SCAN would spread it out, and moves with the valence-band top from r²SCAN to HSE06.", "At a charge of 0, it has 4 Ba at 2.59 to 2.75 Å, where Se had 6 Ba at 3.21 to 3.33 Å (of which 2 Ba are now 3.70 to 3.89 Å away), and lies 0.4 Å off the site, and one Ba atom has moved 0.9 Å towards the defect's site. At a charge of +1 the defect has the localised hole. It is shared by two Se, which close from 4.01 to 3.35 Å and hold 44% and 39% of its orbital.", "These energies put the crystal 104 meV per atom above its competing phases of other formulas, so it is taken as level with them, which narrows the chemical potentials' range or fixes them.", "At a charge of +1 the defect can capture an electron from the conduction-band bottom, which frees 2.47 eV. The atoms then move, by 6.7 amu^½ Å in mass-weighted distance, and give 0.79 eV to phonons, so the emission peaks at 1.68 eV. Of that relaxation, 0.20 eV is the correction for the cell's size, mostly for the ions' polarisation beyond it. The motion and its forces are only those within the cell. By the forces that set off that motion, the phonons' mean energy is 18 meV, and so the Huang–Rhys factor is 43. That makes the band 0.28 eV wide at half its height in the cold, and 0.48 eV at 300 K. The two states' parabolas cross 0.90 eV up, which is the classical barrier to capture without light. Any error in HSE06's gap passes into these energies. Stiff modes rule the phonons' mean energy, so the Huang–Rhys factor is a lower bound. In our tests in GaN, this method's emission peaks were 0.15 to 0.9 eV too low.", "By this method a hole also traps itself in the perfect crystal, by 0.17 eV, so no more than the rest of its depth binds it to the defect.", "With the Fermi level at the valence-band top, the formation energy is 1.56 eV at a charge of +2. By these runs that charge is never stable, and in a larger cell the defect may not keep it.", "O₂ is taken as no richer than at 1000 K and 1 bar, and all else is at 0 K. With the Fermi level less than 0.04 eV above the valence-band top its energy is below zero, so it would form until it had pushed the Fermi level back. No growth is in equilibrium with so unstable a crystal. Its own atoms' chemical potentials are on average 0.10 eV higher than those that are used, and one element's may be many times that, which would shift the formation energies, but not the levels.", "The remaining notes are on the crystal's structure and ground state.", "Another structure of this formula, one built by analogy with a form of Ba₂OTe, in space group P4/nmm, lies 75 meV per atom below the crystal."]}, "run_times": {"this_property": ["Our DFT code, r²SCAN single point, 2 runs (8 atoms): 15 s (54 k-points) and 27 s (168 k-points) on 4 vCPUs (Intel Xeon).", "Our DFT code, r²SCAN single point with band energies, 3 runs (8 atoms): from 15 s (54 k-points, bands at 4 k-points) to 45 s (54 k-points, bands at 84 k-points) on 4 vCPUs (Intel Xeon), summing to 77 s.", "Our DFT code, HSE06 single point with band energies (8 atoms, 54 k-points, bands at 4 k-points): 80 s on 16 vCPUs (Intel Xeon).", "Our DFT code, r²SCAN DFPT Γ-point phonons, permittivity and Born charges with their ground state (8 atoms, 72 k-points, further k-points of its own for the field's response): 55 s on 16 vCPUs (Intel Xeon).", "pydefect, finite-size charge corrections, 25 runs: 2 to 4 s each on 4 vCPUs, summing to 66 s.", "Our DFT code, r²SCAN+rVV10 single point, 5 runs (48 atoms, 1 k-point): from 35 s to 80 s (spin-polarised, charged cell) on 4 vCPUs (Intel Xeon), summing to 4.2 min.", "Our DFT code, r²SCAN+rVV10 single point with band energies, 2 runs (8 atoms, 108 k-points): 24 s (bands at 16 k-points) and 32 s (bands at 4 k-points) on 4 vCPUs (Intel Xeon).", "Its runs, timed or not, include those on the perfect crystal, and any on an element, but not those behind its hull of competing phases."]}}